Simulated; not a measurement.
{"formula": "Ag8Zn2Sn", "space_group": "P2/m", "property": "orbital make-up of the electronic states", "method": {"name": "r²SCAN, with Löwdin's projections of the states", "program": "our DFT code", "known_error": "In our tests on 61 crystals, our DFT code and VASP agreed within 0.05 eV on a centre and 1 point on a share nine times in ten, but another choice of orbitals often changes a share by 10 to 60% of itself, and typically moves a centre by 0.1 eV, or by 0.3 for an early metal's d and 0.7 for a metal's p."}, "notes": ["Our DFT code projects the states on free atoms' orbitals, made orthogonal by Löwdin's method, and our own script averages over energy, so counts and shares are approximate.", "A shell's centre is the mean energy of the middle 80% of its filled states, over all its element's atoms, and its marks are the means around their 10% and 90% points. Its count includes its share of the bonds, so a formally empty shell has one too.", "In our tests against measurement (in arXiv:1505.05245 and arXiv:2007.11150), r²SCAN put the d states of Zn and Cd 1.6 to 3.2 eV too high.", "Energies are from the Fermi level, and states are counted down to −12 eV, or −17 for Zn 3d, Sn 5s and Sn 5p. A shell may have gaps between its marks, so its centre is a mean and needn't be a level. Weight in a distant band can pull a mark far out, and the centre too.", "Densities of states are of both spins, and are converged to about 5%, except beside narrow peaks and in dips. Those at the Fermi level are averaged over about 0.1 eV, so beside a steep edge they take in its tail.", "These states are calculated without spin–orbit coupling, which would split Sn 5p.", "The remaining notes are on the crystal's structure and ground state.", "r²SCAN puts grey tin, the reference for Sn, about 0.1 eV per atom too far below white tin, the metal (against the real difference in Mehl et al., arXiv:2010.07168). So a metal's formation energy can be about 0.1 eV too high for each Sn atom, as our fit to measured intermetallics also finds, with a wide scatter. That changes its energy above the hull only where elemental Sn is a competing phase."], "caution": "Some of these results are doubtful; see the notes after them.", "structure": {"cell": {"a": 5.704, "b": 4.57, "c": 8.049, "beta": 108.81}, "sites": [["Ag", "2m", 0.0503, 0, 0.792], ["Ag", "2m", 0.4053, 0, 0.1415], ["Ag", "2n", 0.2763, 0.5, 0.7233], ["Ag", "2n", 0.2796, 0.5, 0.3593], ["Zn", "2m", 0.2752, 0, 0.5352], ["Sn", "1b", 0, 0.5, 0]], "relaxed_in": "r²SCAN", "starting_structure": "a calculated one from the Alexandria database"}, "values": {"filled_shells": {"Ag 4d": {"electrons_per_atom": 9.9, "centre_eV": -4.92, "lower_mark_eV": -6.2, "upper_mark_eV": -3.7}, "Zn 3d": {"electrons_per_atom": 10.0, "centre_eV": -7.61, "lower_mark_eV": -7.8, "upper_mark_eV": -6.8}, "Sn 5s": {"electrons_per_atom": 1.7, "centre_eV": -7.36, "lower_mark_eV": -9.3, "upper_mark_eV": -1.7}, "Sn 5p": {"electrons_per_atom": 3.3, "centre_eV": -3.03, "lower_mark_eV": -6.3, "upper_mark_eV": -0.4}}, "states_at_the_fermi_level_per_eV_per_atom": 0.27, "mean_states_per_eV_per_atom_in_ranges_from_the_fermi_level": {"−1.5 to 0 eV": 0.3, "−0.3 to 0 eV": 0.3, "0 to 0.3 eV": 0.26, "0 to 1.5 eV": 0.22}, "shares_at_the_fermi_level_percent": {"Sn 5p": 22, "Ag 4d": 11, "Sn 5s": 2, "the rest": 64}, "states_at_the_fermi_level_per_eV_per_atom_of_its_element": {"Ag 4d": 0.041, "Zn 3d": 0.004, "Sn 5s": 0.063, "Sn 5p": 0.66}}, "ground_state": {"method": "r²SCAN", "program": "our DFT code", "energy_above_hull_meV_per_atom": 76, "magnetic_order": "none"}, "notes_on_the_results": {"notes": ["Within 1.5 eV of the Fermi level the density of states, per eV and atom and averaged over about 0.1 eV, is highest (0.33) at −0.80 eV. Within 1.5 eV of the Fermi level it is lowest (0.16) at +1.15 eV.", "The rest of the states lies in shells that aren't named, such as most elements' outer s, or in no orbital, as between the atoms. At the Fermi level it is so large that the named shells are a poor description. Most metals' empty p shells aren't projected on, so their neighbours' counts and shares take in part of that weight."]}, "run_times": {"this_property": ["Our DFT code, r²SCAN single point with density of states (11 atoms, 280 k-points, 1,620-point k-mesh for the density of states): 71 s on 16 vCPUs (Intel Xeon)."]}}